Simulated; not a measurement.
{"material": "amorphous Sc₀.₉Mg₀.₁O₁.₄₅ on InP", "family": "amorphous insulators on silicon, germanium and other cubic channels", "design": {"channel": "InP", "host": "Sc", "guest": "Mg", "share": 0.1, "nitrogen": 0}, "what": "one cell of amorphous Sc₀.₉Mg₀.₁O₁.₄₅", "formula": "Mg4Sc40O64", "method": "Quenched from the melt with the learned potential PET-MAD, which also gave the vibrations, and relaxed with its cell in r²SCAN (our DFT code). The gap with vibrations is from one snapshot, so its difference from the gap at rest is noisy. A gap is at Γ. It passes over one filled level for every 20 anions, and up to as many empty ones that are spread over fewer than ten atoms. Our DFT code is version 0.2.0, and VASP is version 6.6.1, in our patched build r10. PET-MAD gives forces in two ways, as the gradient of its energy and by a quicker direct prediction, which needn't agree with it. This cell was quenched with the gradient, and the glasses in the method's own check against measurements with the direct forces. The optical permittivity is from r²SCAN in VASP.", "check_against_measurements": {"summary": "This method failed its check, against internal photoemission from one group on 12 channels and photoemission from seven groups on silicon. Between channels, a change in the insulator's conduction edge over the channel's valence edge was 0.68 eV off (root mean square), where 0.5 was allowed and predicting no change gives 0.70. A change of insulator was 0.69 eV off for electrons, against 0.64, and 0.87 for holes, against 0.92. Without silica, both were about twice as far off as predicting no change. Against internal photoemission, the conduction edges of insulators other than silica lay 0.5 eV too low on silicon, on average, and 0.5 eV too high on germanium. Barriers for holes were 0.7 eV too high on average, and Al₂O₃'s and HfO₂'s on silicon 0.9 to 2.3 eV too high. Nine of the alloy channels weren't compared, SiGe among them. The channel's gap, which the barrier for electrons subtracts, is unchecked, as are the density, the permittivity and the bonds.", "properties": {}}, "caveats": ["By our own rule, a cell is partly crystallised if its cations' strongest Bragg peak is over half a perfect crystal's. Glassy ones have 0.15 to 0.4 of it, and some lie between.", "The hybrid's gaps of these glasses can miss those of real films by about 2 eV either way. Silica's is 9.9 eV against a measured 8.9 (Afanas'ev and Stesmans, 2000)."], "quench_ps": 14.4, "partly_crystallised": false, "density_g_cm3": 3.567, "optical_permittivity_zz": 4.078, "gap_ev": {"r2scan": 4.311, "hse06": 5.532, "dielectric_dependent_pbe0": 6.245, "dielectric_dependent_pbe0_with_vibrations": 6.032}, "cations": {"Mg": {"anions_around": 4.25, "median_bond_angstrom": 2.004}, "Sc": {"anions_around": 5.675, "median_bond_angstrom": 2.099}}, "largest_force_left_ev_angstrom": 0.03, "structure_from_learned_potential": {"lattice_angstrom": [[11.067, 0.0, 0.0], [0.0, 11.067, 0.0], [0.0, 0.0, 11.067]], "sites_fractional": [["O", 0.2056, 0.2865, 0.0373], ["O", 0.5552, 0.0146, 0.4864], ["Mg", 0.7928, 0.0902, 0.8403], ["O", 0.035, 0.9069, 0.7885], ["O", 0.9666, 0.655, 0.2673], ["Sc", 0.5104, 0.0821, 0.8675], ["O", 0.0369, 0.9264, 0.2533], ["Sc", 0.896, 0.423, 0.8831], ["O", 0.6174, 0.7317, 0.7246], ["Sc", 0.9143, 0.8843, 0.6497], ["O", 0.294, 0.8657, 0.7363], ["Sc", 0.7681, 0.4491, 0.1329], ["O", 0.7299, 0.6014, 0.5304], ["Sc", 0.5939, 0.328, 0.967], ["O", 0.4715, 0.4632, 0.9641], ["Sc", 0.3623, 0.0272, 0.617], ["O", 0.159, 0.6414, 0.7006], ["Sc", 0.4751, 0.971, 0.1154], ["Sc", 0.7376, 0.0963, 0.1356], ["O", 0.4062, 0.6519, 0.6956], ["O", 0.0206, 0.8326, 0.5057], ["O", 0.6853, 0.2867, 0.131], ["Sc", 0.5081, 0.6117, 0.0574], ["Sc", 0.2551, 0.7037, 0.0969], ["Sc", 0.746, 0.7694, 0.8481], ["Sc", 0.1275, 0.979, 0.4729], ["O", 0.3974, 0.6233, 0.2075], ["O", 0.3982, 0.1749, 0.7437], ["Sc", 0.6677, 0.3033, 0.3411], ["O", 0.3867, 0.9543, 0.9445], ["Sc", 0.6644, 0.6102, 0.3656], ["Sc", 0.0366, 0.1692, 0.6842], ["Sc", 0.3646, 0.5031, 0.3544], ["Mg", 0.3677, 0.2642, 0.1515], ["Sc", 0.196, 0.0071, 0.1971], ["O", 0.7544, 0.7586, 0.3162], ["O", 0.442, 0.2169, 0.9867], ["O", 0.1608, 0.1158, 0.3492], ["O", 0.158, 0.5563, 0.1291], ["Sc", 0.7106, 0.7774, 0.13], ["O", 0.6607, 0.5963, 0.1632], ["O", 0.837, 0.1551, 0.6771], ["Sc", 0.1146, 0.3777, 0.1648], ["Sc", 0.9267, 0.8142, 0.3462], ["O", 0.8273, 0.4347, 0.7181], ["O", 0.36, 0.1868, 0.5041], ["O", 0.6718, 0.2557, 0.5156], ["Sc", 0.7863, 0.107, 0.5096], ["Sc", 0.2071, 0.278, 0.4322], ["O", 0.7753, 0.4526, 0.3242], ["Sc", 0.9498, 0.5044, 0.3705], ["O", 0.7312, 0.4494, 0.9554], ["O", 0.0006, 0.5655, 0.8966], ["Sc", 0.0439, 0.1707, 0.9854], ["O", 0.7982, 0.1657, 0.3275], ["O", 0.8557, 0.7623, 0.0131], ["O", 0.8893, 0.7217, 0.7297], ["O", 0.5481, 0.4187, 0.6831], ["Sc", 0.5622, 0.5885, 0.606], ["Sc", 0.648, 0.9085, 0.3529], ["O", 0.6202, 0.0277, 0.0099], ["O", 0.8061, 0.9321, 0.1889], ["O", 0.4952, 0.2886, 0.2968], ["O", 0.1052, 0.2985, 0.5927], ["Sc", 0.999, 0.6225, 0.0765], ["O", 0.9417, 0.4474, 0.0998], ["Sc", 0.4482, 0.8013, 0.827], ["Sc", 0.4616, 0.1253, 0.361], ["O", 0.762, 0.9265, 0.7614], ["O", 0.1024, 0.7672, 0.0046], ["O", 0.5517, 0.7717, 0.4603], ["O", 0.3055, 0.9004, 0.4777], ["O", 0.602, 0.7538, 0.9707], ["Sc", 0.1507, 0.4706, 0.6268], ["O", 0.2957, 0.8544, 0.1991], ["Sc", 0.0537, 0.7186, 0.8236], ["Mg", 0.8672, 0.578, 0.6302], ["O", 0.0047, 0.5328, 0.5321], ["Sc", 0.7069, 0.3113, 0.6847], ["O", 0.3024, 0.6572, 0.4347], ["Sc", 0.198, 0.9652, 0.8595], ["O", 0.5251, 0.5136, 0.4328], ["O", 0.7786, 0.9197, 0.5066], ["O", 0.1224, 0.0067, 0.0316], ["O", 0.3616, 0.0905, 0.205], ["Sc", 0.3942, 0.781, 0.344], ["O", 0.012, 0.2094, 0.1558], ["O", 0.5085, 0.9563, 0.7276], ["Sc", 0.9805, 0.1749, 0.3236], ["O", 0.362, 0.6812, 0.9504], ["O", 0.1773, 0.0519, 0.625], ["O", 0.9703, 0.087, 0.4976], ["O", 0.6533, 0.2107, 0.8358], ["Sc", 0.2757, 0.7379, 0.6003], ["O", 0.5939, 0.0559, 0.2492], ["O", 0.8798, 0.0634, 0.9949], ["Mg", 0.3692, 0.5402, 0.8332], ["O", 0.0408, 0.3495, 0.3461], ["O", 0.5436, 0.8314, 0.215], ["Sc", 0.9591, 0.9147, 0.0699], ["O", 0.2903, 0.4248, 0.5148], ["O", 0.2681, 0.3613, 0.2723], ["O", 0.1648, 0.1412, 0.8393], ["Sc", 0.4027, 0.3236, 0.6306], ["O", 0.2855, 0.4018, 0.7613], ["Sc", 0.6243, 0.8797, 0.6116], ["Sc", 0.2938, 0.2626, 0.8808], ["O", 0.9649, 0.2615, 0.8514]]}, "structure_after_r2scan": {"lattice_angstrom": [[11.302, 0.353, -0.292], [0.353, 11.171, -0.156], [-0.292, -0.156, 10.785]], "sites_fractional": [["O", 0.2003, 0.2747, 0.0405], ["O", 0.5159, 0.988, 0.4849], ["Mg", 0.787, 0.0891, 0.8397], ["O", 0.0385, 0.9023, 0.7859], ["O", 0.9711, 0.6575, 0.2624], ["Sc", 0.5066, 0.086, 0.8706], ["O", 0.048, 0.9233, 0.2552], ["Sc", 0.8962, 0.4201, 0.8793], ["O", 0.6206, 0.7331, 0.7195], ["Sc", 0.9065, 0.8886, 0.6526], ["O", 0.3009, 0.8682, 0.7319], ["Sc", 0.7754, 0.4408, 0.1296], ["O", 0.7285, 0.5976, 0.5345], ["Sc", 0.5871, 0.3319, 0.9686], ["O", 0.484, 0.4827, 0.9661], ["Sc", 0.3579, 0.0216, 0.6087], ["O", 0.1775, 0.6401, 0.7135], ["Sc", 0.4797, 0.9717, 0.1165], ["Sc", 0.7382, 0.0961, 0.1489], ["O", 0.4172, 0.6539, 0.7016], ["O", 0.0072, 0.8456, 0.504], ["O", 0.6762, 0.2941, 0.1374], ["Sc", 0.5116, 0.6291, 0.0659], ["Sc", 0.2533, 0.6973, 0.0977], ["Sc", 0.749, 0.7704, 0.8465], ["Sc", 0.1168, 0.9781, 0.4649], ["O", 0.4011, 0.6182, 0.2124], ["O", 0.3863, 0.1713, 0.7448], ["Sc", 0.6537, 0.3284, 0.3432], ["O", 0.3889, 0.9637, 0.9468], ["Sc", 0.6684, 0.6133, 0.3632], ["Sc", 0.0373, 0.1731, 0.6769], ["Sc", 0.3763, 0.4882, 0.351], ["Mg", 0.3612, 0.2569, 0.1526], ["Sc", 0.2029, 0.0036, 0.2028], ["O", 0.7589, 0.758, 0.3227], ["O", 0.4366, 0.23, 0.9863], ["O", 0.1543, 0.1198, 0.3488], ["O", 0.1612, 0.551, 0.1205], ["Sc", 0.7198, 0.7761, 0.1291], ["O", 0.6748, 0.5978, 0.1555], ["O", 0.8346, 0.1457, 0.6761], ["Sc", 0.1137, 0.3805, 0.1626], ["Sc", 0.9265, 0.821, 0.3348], ["O", 0.8188, 0.425, 0.7084], ["O", 0.3615, 0.187, 0.5038], ["O", 0.6526, 0.2391, 0.5067], ["Sc", 0.7914, 0.1108, 0.495], ["Sc", 0.2097, 0.2791, 0.4331], ["O", 0.7859, 0.455, 0.3254], ["Sc", 0.9501, 0.5166, 0.3739], ["O", 0.7345, 0.4235, 0.9473], ["O", 0.9943, 0.563, 0.8779], ["Sc", 0.0417, 0.1653, 0.9859], ["O", 0.8015, 0.1836, 0.3201], ["O", 0.8584, 0.7617, 0.0107], ["O", 0.8869, 0.7277, 0.7242], ["O", 0.5463, 0.4161, 0.6759], ["Sc", 0.5639, 0.5872, 0.6006], ["Sc", 0.6356, 0.8954, 0.3615], ["O", 0.616, 0.0327, 0.0217], ["O", 0.819, 0.9263, 0.1918], ["O", 0.4874, 0.2953, 0.2923], ["O", 0.1126, 0.3021, 0.5985], ["Sc", 0.9994, 0.6218, 0.0704], ["O", 0.9424, 0.4551, 0.0875], ["Sc", 0.4559, 0.8021, 0.829], ["Sc", 0.476, 0.1339, 0.3707], ["O", 0.7545, 0.9272, 0.7659], ["O", 0.0958, 0.7613, 0.0054], ["O", 0.5547, 0.7552, 0.4564], ["O", 0.2878, 0.8848, 0.4755], ["O", 0.6057, 0.76, 0.9675], ["Sc", 0.1559, 0.4712, 0.6338], ["O", 0.296, 0.8469, 0.1993], ["Sc", 0.0531, 0.7151, 0.82], ["Mg", 0.8655, 0.571, 0.6392], ["O", 0.0052, 0.5413, 0.544], ["Sc", 0.7001, 0.3049, 0.6851], ["O", 0.324, 0.6451, 0.4429], ["Sc", 0.2014, 0.9632, 0.8554], ["O", 0.548, 0.4949, 0.4156], ["O", 0.7624, 0.9341, 0.5097], ["O", 0.1239, 0.0008, 0.0323], ["O", 0.3669, 0.0866, 0.2153], ["Sc", 0.3911, 0.7738, 0.351], ["O", 0.0037, 0.2263, 0.1515], ["O", 0.5048, 0.9556, 0.7323], ["Sc", 0.979, 0.1987, 0.3236], ["O", 0.3624, 0.6968, 0.955], ["O", 0.1767, 0.0536, 0.619], ["O", 0.9705, 0.1033, 0.492], ["O", 0.6416, 0.2048, 0.8309], ["Sc", 0.277, 0.734, 0.6039], ["O", 0.6076, 0.0507, 0.2684], ["O", 0.8787, 0.0644, 0.9994], ["Mg", 0.3669, 0.551, 0.8351], ["O", 0.046, 0.364, 0.3471], ["O", 0.5468, 0.8239, 0.2061], ["Sc", 0.966, 0.9136, 0.069], ["O", 0.2932, 0.4244, 0.52], ["O", 0.265, 0.3591, 0.2752], ["O", 0.1607, 0.1353, 0.8381], ["Sc", 0.4028, 0.3207, 0.6395], ["O", 0.2901, 0.4057, 0.772], ["Sc", 0.6213, 0.8833, 0.6194], ["Sc", 0.2816, 0.2592, 0.8781], ["O", 0.9683, 0.2602, 0.8465]]}, "run_times": ["r²SCAN and HSE06 on the channel's crystal in our DFT code (8 atoms): 28 s on 16 vCPUs (AMD EPYC).", "melt and quench of the insulator on the channel with PET-MAD, 10 runs (247 atoms): 612 to 2,354 s each on 16 vCPUs (AMD EPYC, Intel Xeon).", "r²SCAN relaxation of the stack in our DFT code, 10 runs (247 atoms): 289 to 484 s each on 16 vCPUs (AMD EPYC, Intel Xeon).", "melt, quench and vibrations of the glass with PET-MAD, on its energy's gradient, 6 runs (108 atoms): 1,767 to 1,915 s each on 4 vCPUs (Intel Xeon).", "r²SCAN relaxation of the glass in our DFT code, 6 runs (108 atoms): 91 to 303 s each on 16 vCPUs (AMD EPYC, Intel Xeon).", "levels of the glass in our DFT code, once with HSE06 and twice with dielectric-dependent PBE0, 6 runs (108 atoms): 228 to 357 s each on 16 vCPUs (AMD EPYC)."]}